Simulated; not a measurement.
{"formula": "NbVW", "space_group": "P4/nmm", "property": "relaxed structure and formation energy", "method": {"name": "r²SCAN", "program": "dft", "known_error": "On alloys and other crystals with few anions or none in our tests, it missed measured formation enthalpies by 0.05 eV per atom and volumes by 1.5% on average. Its competing phases and elements may have used any of our builds. Put on one zero, their energies agreed within 0.13 meV per atom in nine of ten, but about one magnetic run in fifty ended in another state."}, "notes": ["A learned potential took the relaxation's first steps, and DFT finished it. No distortion of lower symmetry was looked for, except any that an order of spins or orbitals brings, so the crystal may be unstable against one.", "The values with spin–orbit coupling rest on a further run, with no atom moved. All the others leave it out.", "The hull is built from a list of measured and predicted phases of these elements, in the same method. Most of those were relaxed by a learned potential and then loosely by DFT, which in a few left the potential's cell as it was.", "In our tests the cohesive energies of 22 transition metals missed by 0.4 eV per atom on average, and a compound carries its elements' errors in proportion.", "The states at the Fermi level are averaged over about 0.1 eV.", "The formation energy is relative to bcc Nb, bcc V and bcc W."], "structure": {"origin_choice": 2, "cell": {"a": 3.158, "c": 9.433}, "sites": [["Nb", "2c", 0.25, 0.25, 0.0927], ["V", "2c", 0.25, 0.25, 0.42], ["W", "2c", 0.25, 0.25, 0.734]], "relaxed_in": "r²SCAN", "before_relaxation": {"source": "a calculated one from the Alexandria database", "space_group": "P4/nmm", "origin_choice": 2, "cell": {"a": 3.17, "c": 9.516}, "sites": [["Nb", "2c", 0.25, 0.25, 0.0925], ["V", "2c", 0.25, 0.25, 0.4208], ["W", "2c", 0.25, 0.25, 0.734]]}}, "values": {"formation_energy_eV_per_atom": -0.002, "energy_above_hull_meV_per_atom": 79, "cohesive_energy_eV_per_atom": 6.36, "band_gap_eV": 0.0, "states_at_fermi_level_per_eV_per_atom": 1.07, "unenhanced_sommerfeld_coefficient_mJ_per_K2_per_mol_of_atoms": 2.52, "density_g_per_cm3": 11.57, "volume_Å3_per_atom": 15.68, "magnetic_order": "none", "formation_energy_with_spin_orbit_eV_per_atom": 0.007, "band_gap_with_spin_orbit_eV": 0.0, "states_at_fermi_level_with_spin_orbit_per_eV_per_atom": 1.08, "dimensions_of_bonding": 3, "is_polar": false, "nearest_neighbours_Å": {"V–W": 2.66, "Nb–W": 2.77}, "neighbours": {"Nb": "5 W (4 at 2.77 and 1 at 3.38 Å), 8 Nb (4 at 2.84 and 4 at 3.16 Å) and 1 V at 3.09 Å", "V": "5 W (4 at 2.66 and 1 at 2.96 Å), 8 V (4 at 2.69 and 4 at 3.16 Å) and 1 Nb at 3.09 Å", "W": "5 V (4 at 2.66 and 1 at 2.96 Å), 5 Nb (4 at 2.77 and 1 at 3.38 Å) and 4 W at 3.16 Å"}, "lowest_mixture_of_other_formulas": [{"formula": "Nb2V3W", "space_group": "R-3m", "share_of_atoms": 0.571, "formation_energy_eV_per_atom": -0.089, "structure_is_from": "Alexandria"}, {"formula": "NbW", "space_group": "Fd-3m", "share_of_atoms": 0.286, "formation_energy_eV_per_atom": -0.058, "structure_is_from": "OQMD"}, {"formula": "VW2", "space_group": "I4/mmm", "share_of_atoms": 0.143, "formation_energy_eV_per_atom": -0.096, "structure_is_from": "OQMD"}], "energy_above_that_mixture_meV_per_atom": 79}, "notes_on_the_results": {"notes": ["Another structure of this formula, one built by analogy with a form of NbVCr, in space group Imma, lies 66 meV per atom below the crystal. That structure has a formation energy of −0.068 eV per atom and 16.2 Å³ per atom, and is listed with 6 atoms in its primitive cell. On its own mesh of k-points, that structure's gap is zero in r²SCAN.", "No lower state came from starting with parallel or opposed spins."]}, "run_times": {"relaxation_and_ground_state": ["The learned potential PET-OMat, first guess at the structure, which DFT may not use (6 atoms): 8 s on 4 vCPUs (Intel Xeon).", "r²SCAN single point, 16 runs: from 6 s (6 atoms, 324 k-points, light settings) to 63 s (12 atoms, 192 k-points, spin-polarised, light settings) on 4 vCPUs (Intel Xeon), summing to 5.6 min.", "r²SCAN single point (12 atoms, 192 k-points, spin-polarised, light settings): 16 s on 16 vCPUs (Intel Xeon).", "r²SCAN relaxation (6 atoms, 392 k-points, 6 steps): 15 s on 4 vCPUs (Intel Xeon).", "r²SCAN relaxation (6 atoms, 968 k-points, 6 steps): 10 s on 16 vCPUs (Intel Xeon).", "r²SCAN single point with band energies (6 atoms, 486 k-points, bands at 234 k-points): 21 s on 4 vCPUs (Intel Xeon).", "r²SCAN single point with density of states (6 atoms, 243 k-points, 1,944-point k-mesh for the density of states): 11 s on 4 vCPUs (Intel Xeon).", "r²SCAN+SOC single point with density of states (6 atoms, 243 k-points, 1,944-point k-mesh for the density of states): 17 s on 16 vCPUs (Intel Xeon).", "Together these used 37 vCPU-minutes."]}}